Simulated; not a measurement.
{"formula": "KCu4AsS4", "space_group": "P2_1", "property": "point defect", "of": {"defect": "interstitial S"}, "method": {"name": "HSE06 supercell at one k-point, with the atoms held where r²SCAN left them after a search in PBEsol, and corrected for its size", "program": "VASP 6.6.1, with our DFT code for the band gap and the permittivities, and pydefect 0.10.1 for the correction"}, "notes": ["Charges from +2 to −2 were calculated, in a supercell of 80 atoms whose images lie 12.1 Å apart. There, at one mean-value k-point, away from Γ, VASP relaxed 16 defect structures with PBEsol, and then, with r²SCAN, the best at each charge that the defect held. A relaxation stops, often at its first step in the second functional, once it is predicted to gain under 4 meV more in the first or 8 meV in the second, and that gain is counted. One that runs out of steps may have up to 50 meV left. The size correction (after Kumagai and Oba) uses a static permittivity of 9.0 to 13.6 by axis.", "Each charge's spin was chosen at a k-point that splits degenerate levels, and in PBEsol unless another came close there, so a higher one may be the true one. Only its likeliest places were calculated, so a lower one may have been missed. Only the nearest neighbours are listed, so longer bonds may be left out.", "The remaining notes are on the crystal's structure and ground state.", "r²SCAN puts Cu's and Ag's filled d levels too high, so such a compound's gap is typically 0.6 to 1.1 eV too narrow, and can close."], "values": {"host_band_gap_eV": 2.25, "stable_charges": [1, 0, -2], "transition_levels": [{"charges": "+1/0", "above_valence_band_eV": 0.15, "below_conduction_band_eV": 2.1}, {"charges": "0/-2", "above_valence_band_eV": 1.54, "below_conduction_band_eV": 0.71}]}, "structure": {"cell": {"a": 6.498, "b": 6.388, "c": 9.571, "beta": 102.97}, "sites": [["K", "2a", 0.1749, 0, 0.1363], ["Cu", "2a", 0.1347, 0.4907, 0.3889], ["Cu", "2a", 0.2065, 0.143, 0.5462], ["Cu", "2a", 0.4242, 0.1156, 0.8739], ["Cu", "2a", 0.48, 0.8543, 0.514], ["As", "2a", 0.3014, 0.6392, 0.7474], ["S", "2a", 0.0375, 0.4421, 0.6017], ["S", "2a", 0.1138, 0.9059, 0.8082], ["S", "2a", 0.3438, 0.4379, 0.9481], ["S", "2a", 0.4391, 0.622, 0.341]], "relaxed_in": "r²SCAN", "starting_structure": "a measured one from the Crystallography Open Database"}, "ground_state": {"method": "r²SCAN", "program": "our DFT code", "energy_above_hull_meV_per_atom": 21, "magnetic_order": "none"}, "notes_on_the_results": {"notes": ["VASP then ran HSE06 on four of the defect's structures and on the perfect cell, with the atoms held. Those are the states that were stable in r²SCAN or might become so, and the hybrid hasn't tested any other charge. The valence-band top is the perfect cell's highest level, moved by r²SCAN's step from its k-point to the true top, and the gap of 2.2 eV is HSE06's by our DFT code.", "As the Fermi level rises through the gap, the defect's charge goes from +1 to 0, then −2. (+1/0) lies 0.15 eV above the valence-band top and 2.10 eV below the conduction-band bottom. (0/−2) lies 1.54 eV above the valence-band top and 0.71 eV below the conduction-band bottom. It takes more than one electron at once (negative U), and there the charge −1 lies 0.60 eV higher.", "Counting from the valence-band top, the study from r²SCAN's energies, in the same gap, has (+1/0) at 0.56 eV; (0/−2) at 1.51 eV. Not all of that study's levels are settled.", "At a charge of −2, it has 1 As at 2.16 Å, 2 Cu at 2.38 Å and 1 K at 3.00 Å, and one S atom has moved 1.2 Å away from it. At a charge of 0, it has 1 S at 2.02 Å and 1 Cu at 2.32 Å, and one S atom has moved 0.8 Å away from it. At a charge of +1, with one unpaired electron and 53% of the atoms' spin on one Cu and one S, it has 1 S at 2.00 Å and 1 Cu at 2.27 Å, and one S atom has moved 0.8 Å away from it."], "on_the_method": {"known_error": "This sort of defect wasn't checked systematically, but donors' levels deeper than 0.1 eV were 0.3 eV from measured ones on average, and anion vacancies' 0.5 eV."}}, "run_times": {"this_property": ["Our DFT code, r²SCAN single point (20 atoms, 24 k-points): 24 s on 4 vCPUs (AMD EPYC).", "Our DFT code, HSE06 single point with band energies (20 atoms, 48 k-points, bands at 4 k-points): 4.7 min on 32 vCPUs (AMD EPYC).", "Our DFT code, r²SCAN single point with band energies (20 atoms, 48 k-points, bands at 4 k-points): 16 s on 4 vCPUs (AMD EPYC).", "Our DFT code, r²SCAN DFPT Γ-point phonons, permittivity and Born charges with their ground state (20 atoms, 60 k-points, further k-points of its own for the field's response): 3.3 min on 16 vCPUs (AMD EPYC).", "pydefect, finite-size charge corrections, 18 runs: 2 to 4 s each on 4 vCPUs, summing to 47 s.", "Its runs, timed or not, include those on the perfect crystal, and the semilocal search for the defect's structures."]}}